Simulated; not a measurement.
{"formula": "LiCaNpO5", "space_group": "C2/c", "property": "relaxed structure and formation energy", "method": {"name": "r²SCAN", "program": "dft", "known_error": "On compounds of Pa to Cm in our tests, with or without rVV10, it missed over 50 measured formation enthalpies by 0.07 to 0.08 eV per atom and 147 volumes by 2.2% on average."}, "notes": ["A learned potential took the relaxation's first steps, and DFT finished it. No distortion of lower symmetry was looked for, except any that an order of spins or orbitals brings, so the crystal may be unstable against one.", "The values with spin–orbit coupling rest on a further run, with no atom moved. All the others leave it out. With Pa to Cm we haven't tested the coupling's effect on the formation energy against measurement, and it can differ much between functionals and between programs.", "The hull is built from a list of measured and predicted phases of these elements, in the same method. Most of those were relaxed by a learned potential and then loosely by DFT, which in a few left the potential's cell as it was.", "In our tests the cohesive energies of Th to Cm missed by up to 1 eV per atom.", "A label such as O1 counts that element's sites, in the structure's order.", "The formation energy is relative to bcc Li, fcc Ca, α-Np and O₂ molecules.", "Our list of phases has no other structure of this formula, so none was compared.", "Neptunium has no stable isotope, so this crystal is radioactive.", "Where empty 5f levels set the gap, that in r²SCAN can be far narrower than a hybrid functional's, and we haven't tested it against measurement.", "With spin–orbit coupling a gap in r²SCAN is usually too narrow, so it needn't be nearer the real one than the gap without."], "structure": {"cell": {"a": 6.7, "b": 9.272, "c": 7.911, "beta": 115.34}, "sites": [["Li", "4e", 0, 0.0603, 0.25], ["Ca", "4e", 0, 0.4134, 0.25], ["Np", "4c", 0.25, 0.25, 0], ["O", "4e", 0, 0.659, 0.25], ["O", "8f", 0.0263, 0.2025, 0.0816], ["O", "8f", 0.2504, 0.4409, 0.1074]], "relaxed_in": "r²SCAN", "before_relaxation": {"source": "a calculated one from the Alexandria database", "space_group": "C2/c", "cell": {"a": 6.839, "b": 9.373, "c": 7.938, "beta": 115.07}, "sites": [["Li", "4e", 0, 0.0594, 0.25], ["Ca", "4e", 0, 0.4164, 0.25], ["Np", "4c", 0.25, 0.25, 0], ["O", "4e", 0, 0.6628, 0.25], ["O", "8f", 0.0315, 0.2041, 0.086], ["O", "8f", 0.2491, 0.4424, 0.104]]}}, "values": {"formation_energy_eV_per_atom": -2.809, "energy_above_hull_meV_per_atom": 59, "cohesive_energy_eV_per_atom": 5.59, "band_gap_eV": 1.16, "gap_is_direct": true, "least_direct_gap_eV": 1.16, "density_g_per_cm3": 5.44, "volume_Å3_per_atom": 13.88, "magnetic_order": "none", "formation_energy_with_spin_orbit_eV_per_atom": -2.858, "band_gap_with_spin_orbit_eV": 0.93, "least_direct_gap_with_spin_orbit_eV": 0.93, "dimensions_of_bonding": 3, "is_polar": false, "nearest_neighbours_Å": {"Li–O": 1.92, "Np–O": 1.92, "Ca–O": 2.28}, "neighbours": {"Li": "4 O (2 at 1.92 and 2 at 1.94 Å) [LiO₄ tetrahedron, angles 94 to 119°]", "Ca": "7 O (5 at 2.28 to 2.41 and 2 at 2.93 Å)", "Np": "6 O (2 at 1.92, 2 at 1.96 and 2 at 2.14 Å) [NpO₆ octahedron, uneven bonds, angles 84 to 96°]", "O1": "2 Np at 2.14 Å and 1 Ca at 2.28 Å", "O2": "1 Np at 1.92 Å, 1 Li at 1.94 Å and 1 Ca at 2.41 Å", "O3": "1 Li at 1.92 Å, 1 Np at 1.96 Å and 2 Ca at 2.40 and 2.93 Å"}, "shortest_distances_of_other_pairs_Å": {"Li–Ca": 3.27, "Ca–Np": 3.44, "Li–Np": 3.49, "Np–Np": 3.94}, "lowest_mixture_of_other_formulas": [{"formula": "Ca2NpO5", "space_group": "P2_1/c", "share_of_atoms": 0.5, "formation_energy_eV_per_atom": -3.302, "structure_is_by_analogy": true}, {"formula": "Li2NpO4", "space_group": "Pnma", "share_of_atoms": 0.438, "formation_energy_eV_per_atom": -2.779, "structure_is_by_analogy": true}, {"formula": "O2", "space_group": "C2/m", "share_of_atoms": 0.062, "formation_energy_eV_per_atom": -0.028, "structure_is_from": "the Materials Project"}], "energy_above_that_mixture_meV_per_atom": 59}, "notes_on_the_results": {"notes": ["Through its 4 O, Li shares an edge with 1 Ca, and corners with 4 Ca and 4 Np. Through its 7 O, Ca shares edges with 1 Li, 2 Ca and 4 Np, and corners with 4 Li. Through its 6 O, Np shares edges with 4 Ca, and corners with 4 Li and 2 Np (Np–O–Np 134°).", "No moments survive from a start with parallel spins.", "The band gap is direct, at the zone-boundary point k = (0, 1, 0). Here k is in the reciprocal axes of the conventional cell."]}, "run_times": {"relaxation_and_ground_state": ["The learned potential PET-OMat, first guess at the structure, which DFT may not use (16 atoms): 11 s on 4 vCPUs (AMD EPYC).", "r²SCAN single point, 2 runs (16 atoms): 12 s (30 k-points) and 84 s (45 k-points, spin-polarised) on 4 vCPUs (Intel Xeon).", "r²SCAN single point, 2 runs (16 atoms): 6 s (180 k-points) and 39 s (45 k-points, spin-polarised) on 16 vCPUs (Intel Xeon).", "r²SCAN relaxation (16 atoms, 45 k-points, 10 steps): 38 s on 16 vCPUs (Intel Xeon).", "r²SCAN single point with band energies (16 atoms, 45 k-points, bands at 118 k-points): 19 s on 16 vCPUs (Intel Xeon).", "r²SCAN single point with band energies, 2 runs (16 atoms, 45 k-points): 22 s (bands at 33 k-points) and 30 s (bands at 42 k-points) on 4 vCPUs (Intel Xeon).", "r²SCAN+SOC single point with band energies, 2 runs (16 atoms, 30 k-points): 34 s (bands at 11 k-points) and 7.1 min (with a search for the band edges over many further k-points) on 16 vCPUs (Intel Xeon).", "Together these used 2.7 vCPU-hours."]}}